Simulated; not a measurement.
{"formula": "LaMgGeH", "space_group": "P4/nmm", "property": "optical response and colour of a metal", "method": {"name": "r²SCAN", "program": "dft", "known_error": "In our tests on 21 metals, its reflectance near 633 nm missed the measured one by 4 percentage points in the median, but by 19 to 28 in copper, TiN and AuAl₂, and in an earlier test by 38 in VN."}, "notes": ["The spectrum is that of independent particles, without local fields or spin–orbit coupling. The free electrons' damping isn't calculated, but taken as 0.1 eV. The transitions between bands are smeared by 0.1 eV, and their lifetimes, which would smooth peaks and dips, are left out.", "A reflectance is a flat surface's at normal incidence, and the colour is that of its mirror reflection in daylight. They and ε are means over polarisations. The film is free-standing and has that mean ε, and the sunlight is AM1.5G. The sphere is far smaller than the wavelength, and a value for a range is a mean over photon energy.", "r²SCAN misplaces the f levels of La, so the transitions from or to them are unreliable."], "caution": "Some of these results are doubtful; see the notes after them.", "values": {"unscreened_plasma_energy_of_free_electrons_eV": null, "polarisation_of_plasmon_and_onset": "none, as they are those of the mean ε", "lowest_plasmon_eV": null, "interband_onset_eV": null, "reflectance_percent": {"450 nm": 56, "550 nm": 52, "633 nm": 51, "650 nm": 51}, "permittivity_at_633_nm": {"ε1": 15, "ε2": 23}, "interband_ε2": {"0.5 eV": 2.6, "0.75 eV": 7.6, "1 eV": 15, "1.25 eV": 20, "1.5 eV": 18, "2 eV": 23, "3 eV": 18, "5 eV": 7.5}, "colour_CIELAB": {"L*": 77, "a*": 2, "b*": -3, "C*": 4}, "sunlight_absorbed_by_an_opaque_piece_percent": 49, "daylight_through_a_10_nm_film_percent": 19, "width_of_hyperbolic_range_eV": 0.0, "absorption_of_a_small_sphere_in_water_um2_per_um3": {"400 to 700 nm": 10, "700 to 1350 nm": 2.7}, "mean_interband_ε2_from_800_to_2500_nm": 14}, "structure": {"origin_choice": 2, "cell": {"a": 4.326, "c": 8.122}, "sites": [["La", "2c", 0.25, 0.25, 0.357], ["Mg", "2a", 0.75, 0.25, 0], ["Ge", "2c", 0.25, 0.25, 0.7897], ["H", "2b", 0.75, 0.25, 0.5]], "relaxed_in": "r²SCAN", "starting_structure": "a calculated one from the Alexandria database"}, "ground_state": {"method": "r²SCAN", "program": "dft", "energy_above_hull_meV_per_atom": 0, "magnetic_order": "none"}, "notes_on_the_results": {"notes": ["In this method it is a semimetal, whose few free carriers depend on how the Fermi level is smeared. Their plasma energy comes out about 0.5 eV, which is too rough to count as a value, and the plasmon gets none either.", "Up to 8 eV, the mean ε₂ of the transitions between bands has local peaks of 22 at 1.2 eV and 24 at 2.2 eV. It is already over 1 at 0.3 eV, the lowest energy that is looked at, so no onset is given.", "The absorption of a small sphere of it in water has no strong, clear peak between 0.5 and 5 eV, but rises to 65 μm² per μm³ by 5 eV. The sphere's plasmon needs ε₁ near −3.5 and a small ε₂.", "From 2.65 eV to 2.98 eV, ε₁ is negative for one polarisation and positive for another, and that is the widest of several such stretches. But to count as hyperbolic it has to be larger in size than ε₂ in both, and no such range is 0.05 eV wide. Within that stretch it comes nearest at 2.71 eV, where ε is 4.4 + 22i across c and −6.5 + 28i along c.", "The remaining notes are on the crystal's structure and ground state.", "The ground state's bands, in r²SCAN, touch or overlap only slightly, and that functional can close a real gap."]}, "run_times": {"this_property": ["r²SCAN single point with independent-particle optics (8 atoms, 192 k-points, 48-point k-mesh for the optics, 105 bands, k·p interpolation between the k-points): 58 s on 4 vCPUs (Intel Xeon)."]}}